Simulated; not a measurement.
{"formula": "ErMo6S8", "space_group": "R-3", "property": "orbital make-up of the electronic states", "method": {"name": "r²SCAN, with Löwdin's projections of the states", "program": "our DFT code", "known_error": "In our tests on 61 crystals, our DFT code and VASP agreed within 0.05 eV on a centre and 1 point on a share nine times in ten, but another choice of orbitals often changes a share by 10 to 60% of itself, and typically moves a centre by 0.1 eV, or by 0.3 for an early metal's d and 0.7 for a metal's p."}, "notes": ["Our DFT code projects the states on free atoms' orbitals, made orthogonal by Löwdin's method, and our own script averages over energy, so counts and shares are approximate.", "A shell's centre is the mean energy of the middle 80% of its filled states, over all its element's atoms, and its marks are the means around their 10% and 90% points. Its count includes its share of the bonds, so a formally empty shell has one too.", "Energies are from the Fermi level, and states are counted down to −17 eV. A shell may have gaps between its marks, so its centre is a mean and needn't be a level. Weight in a distant band can pull a mark far out, and the centre too.", "Densities of states are of both spins, and are converged to about 5%, except beside narrow peaks and in dips. Those at the Fermi level are averaged over about 0.1 eV, so beside a steep edge they take in its tail.", "The rest of the states lies in shells that aren't named, such as most elements' outer s, or in no orbital, as between the atoms. Most metals' empty p shells aren't projected on, so their neighbours' counts and shares take in part of that weight.", "The d shell of Er is wide enough to take in part of the neighbours' states, so its weight in the filled states and at the Fermi level can be too high.", "The remaining notes are on the crystal's structure and ground state.", "Er is calculated as trivalent, with its 4f electrons held in the core, so their moment and levels are left out. Its PAW file is pslibrary's, regenerated with an added f projector that was set by agreement with VASP."], "values": {"filled_shells": {"Er 5d": {"electrons_per_atom": 1.7, "centre_eV": null, "lower_mark_eV": null, "upper_mark_eV": -0.7}, "Mo 4d": {"electrons_per_atom": 5.2, "centre_eV": -2.65, "lower_mark_eV": -7.0, "upper_mark_eV": -0.5}, "S 3p": {"electrons_per_atom": 4.5, "centre_eV": -3.96, "lower_mark_eV": -5.9, "upper_mark_eV": -1.6}}, "states_at_the_fermi_level_per_eV_per_atom": 0.37, "mean_states_per_eV_per_atom_in_ranges_from_the_fermi_level": {"−1.5 to 0 eV": 0.73, "−0.3 to 0 eV": 0.59, "0 to 0.3 eV": 0.22, "0 to 1.5 eV": 0.11}, "shares_at_the_fermi_level_percent": {"Mo 4d": 69, "S 3p": 24, "Er 5d": 2, "the rest": 4}, "states_at_the_fermi_level_per_eV_per_atom_of_its_element": {"Er 5d": 0.13, "Mo 4d": 0.63, "S 3p": 0.17}}, "structure": {"cell": {"a": 9.119, "c": 11.277}, "sites": [["Er", "3a", 0, 0, 0], ["Mo", "18f", 0.0183, 0.1759, 0.402], ["S", "6c", 0, 0, 0.237], ["S", "18f", 0.003, 0.6216, 0.7487]], "relaxed_in": "r²SCAN", "starting_structure": "a calculated one from the Materials Project"}, "ground_state": {"method": "r²SCAN", "program": "our DFT code", "energy_above_hull_meV_per_atom": 0, "magnetic_order_without_4f_moments": "none"}, "notes_on_the_results": {"notes": ["Part of Er 5d lies far down, among the s bands, which pull its lower mark down to −13.1 eV, and can pull its centre too, which comes out at −4.77 eV, so neither is given as a value.", "Within 1.5 eV of the Fermi level the density of states, per eV and atom and averaged over about 0.1 eV, is highest (0.97) at −1.40 eV. It stays above half of that from −1.53 to −0.43 eV, which reaches beyond those 1.5 eV. Unaveraged, it is under 0.002, as in a gap or a very light band, from about +0.23 to +1.33 eV.", "The remaining notes are on the crystal's structure and ground state.", "The ground state's Fermi level lies about 0.2 eV below a gap of about 1.1 eV, with 1 hole between them for every 15 atoms."]}, "run_times": {"this_property": ["Our DFT code, r²SCAN single point with density of states (15 atoms, 6×6×6 k-mesh, 10×10×10 k-mesh for the density of states): 33 s on 16 vCPUs (AMD EPYC)."]}}